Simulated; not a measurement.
{"formula": "WO2Cl2", "space_group": "Pmc2_1", "property": "piezoelectric response", "method": {"name": "r²SCAN+rVV10, from the Berry phases and stresses of strained cells, the Born charges and the vibrations at Γ, at 0 K, with the response to a field in r²SCAN", "program": "dft", "known_error": "In our tests of r²SCAN on three crystals like wurtzite, d₃₃ was 2 to 20% from the measured one, and a soft crystal's coefficients, or those whose electrons' and atoms' parts largely cancel, can be much further off."}, "notes": ["The coefficients are the independent ones of one domain, in Voigt's notation, with x along a and y in the plane of a and b. e is for a held strain, and d for a free crystal. Both change sign in the inverted crystal.", "The values leave out spin–orbit coupling.", "The remaining notes are on the crystal's structure and ground state.", "The gap in r²SCAN+rVV10 is typically 20 to 30% too narrow, by our tests."], "caution": "The crystal's structure or ground state is in some doubt; see the notes after the results.", "structure": {"cell": {"a": 7.978, "b": 3.865, "c": 7.623}, "sites": [["W", "2a", 0, 0.0554, 0], ["O", "2a", 0, 0.0071, 0.2308], ["O", "2a", 0, 0.4925, 0.483], ["Cl", "4c", 0.2838, 0.0165, 0.4664]], "relaxed_in": "r²SCAN+rVV10", "starting_structure": "a calculated one from the Materials Project"}, "values": {"largest_longitudinal_e_C_per_m2": null, "largest_longitudinal_d_pC_per_N": null, "largest_shear_d_pC_per_N": null, "size_of_hydrostatic_d_pC_per_N": null, "largest_longitudinal_g_mV_m_per_N": null, "largest_thickness_coupling_k2_percent": null, "largest_shear_thickness_coupling_k2_percent": null, "largest_clamped_film_e31f_C_per_m2": null, "largest_harvesting_figure_GPa": null, "e_C_per_m2": null, "d_pC_per_N": null}, "ground_state": {"method": "r²SCAN+rVV10", "program": "dft", "energy_above_hull_meV_per_atom": 17, "magnetic_order": "none"}, "notes_on_the_results": {"notes": ["No reliable coefficients were found. With the atoms free, the lowest eigenvalue of the elastic constants, which counts a shear's constant twice, is −4.2 GPa. That rests on the vibration at 129 cm⁻¹, a small error in which would change it greatly, so the calculation can't tell whether the crystal is mechanically stable. The lowest eigenvalue belongs to the strain ε₆, with x along a and y in the plane of a and b. What the strained cells gave in r²SCAN+rVV10 follows. Those numbers are for a cell that is held in this shape, and don't count as results. Elastic constants, with the atoms free and no field: C₁₁ = 22.1, C₁₂ = 2.5, C₁₃ = 3.3, C₂₂ = 98.8, C₂₃ = 54.8, C₃₃ = 94.5, C₄₄ = 26.4, C₅₅ = −2.1 and C₆₆ = −2.1 GPa. Piezoelectric stress coefficients, with x along a and y in the plane of a and b: e₁₅ = 0.00, e₂₄ = 0.06, e₃₁ = −0.05, e₃₂ = −0.40 and e₃₃ = 2.61 C/m².", "The remaining notes are on the crystal's structure and ground state.", "The crystal lies 17 meV per atom above another structure of this formula, one from our own calculations in space group Cc."]}, "run_times": {"this_property": ["r²SCAN+rVV10 finite-difference Γ-point phonons with their ground state (10 atoms, 72 k-points): 45 s on 16 vCPUs (AMD EPYC).", "r²SCAN DFPT permittivity and Born charges with their ground state (10 atoms, 72 k-points, further k-points of its own for the field's response): 21 s on 16 vCPUs (AMD EPYC).", "r²SCAN+rVV10 single point with Berry-phase polarisation, 7 runs (10 atoms, 112 k-points): 14 to 21 s each on 4 vCPUs (AMD EPYC), summing to 2.1 min.", "Together these used 26 vCPU-minutes."]}}